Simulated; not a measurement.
{"title": "Diffusion of Na through TaSi₂, by Si vacancies", "series": ["Guests in TaSi₂, on the Si site", "Na in silicides, on a non-metal's site"], "method": "Plane-wave PAW DFT in our DFT code, in a neutral periodic cell of the ideal crystal, of fixed size, at 0 K, with no zero-point energy or spin–orbit coupling. The learned potential PET-OMat-S 1.0 proposed starting structures, and gives none of the values. r²SCAN relaxed them with quicker settings: a 2×2×2 k-mesh, a smearing of 0.2 eV, coarser grids, larger cores for a host's late metals, and plane waves that fade out around 390 eV. r²SCAN's energies are single points at those structures, on a 5×5×5 mesh (interpolated from a coarser one) with that cutoff at 390 eV and a search for lower electronic and magnetic states, and are extrapolated from a smearing of 0.1 eV to none. PBEsol, RPBE and optB86b-vdW gave single points on the coarse mesh, with spin only where r²SCAN has moments and with those structures stretched to each one's own lattice, and take r²SCAN's correction for the mesh. Tantalum has 13 valence electrons.", "search": "The potential found 26 forms and tried 69 paths between them. r²SCAN then made 18 relaxations, screened the saddles that could matter by single points, and made 13 climbing-image elastic bands, from bent starts. No saddle's vibrations were calculated. The search allows one vacancy, within 5.5 Å of the guest, and at most one host atom on a wrong site, so it leaves out clusters of vacancies. This is diffusion through the perfect lattice, while in a real film grain boundaries are often much faster.", "definitions": "The migration barrier is the highest saddle of the lowest path found on which the guest can travel without end, over the defect's lowest form. The pair has to travel as a whole, so the vacancy must also get round the guest, or leave it and come back. A binding energy is positive where the two attract. The activation energies are the highest saddle over the lone guest on its site, with and without the cost of making the vacancy, and hold at low temperature while few guests are paired. But where a vacancy costs less than the binding energy, most guests on these sites are paired in equilibrium, so the one with equilibrium vacancies counts from the pair, and equals the migration barrier. Clusters aren't allowed for. A guest that prefers another sort of site has to pay that difference too. A removed host atom goes to a reservoir at either of two limits. Each is where the host meets that pure element (body-centred cubic Ta; diamond-cubic Si) or, if that comes first, where the other element's vacancies cost nothing. Each method has its own limits, which are named as in r²SCAN. These are outer bounds, which ignore antisites, the host's other compounds and any that the guest would form. A relaxation volume is by how much the defect would swell the crystal at a fixed shape (which the bulk modulus also assumes), and directions are on the conventional cell's three axes.", "known_errors": "Against measurements, the main method's activation energies with equilibrium vacancies, taken at a pure element's chemical potential or midway between the two and not at these records' narrower limits, were 51% off on average (2.25 eV, and at worst 101% too high, for Mo in MoSi₂) for 10 cases in TiC, ZrC, NbC, NiAl, MoSi₂, TiSi₂, CoSi₂ and TiN, and 9 were too high. That misses our mark for the values. The other functionals erred alike. The cell's size and the search's limits explain a part. The rest, which wasn't tested, is probably that real samples are off stoichiometry, and diffuse by clusters of defects or along boundaries. So diffusion in a real film may be many decades faster. The barrier wasn't checked apart from the other terms. In tests, a final mesh 1.6 times as dense moved 9 barriers by 0.01 eV on average (0.4% of their size, and 0.03 eV at most), and 21 vacancies' formation energies by 0.03 eV on average (1.4% of their size, and 0.13 eV at most). Cells of twice the size moved 14 barriers by 0.09 eV on average (3.0% of their size, and 0.39 eV at most), and 12 vacancies' formation energies by 0.07 eV on average (2.3% of their size, and 0.29 eV at most). VASP in our DFT code's place moved 7 barriers by 0.01 eV on average (0.3% of their size, and 0.02 eV at most), and 4 vacancies' formation energies by 0.01 eV on average (0.3% of their size, and 0.02 eV at most). The search can miss a lower path or form. Of 53 routes that a test searched again, twice as hard and with other potentials, 4 ended with a saddle or a resting form over 0.1 eV lower, and 2 with one that much higher, by up to 23% of the barrier. Binding energies are less sure in proportion. The denser mesh moved 7 of them by 0.03 eV on average (9% of their size, and 0.06 eV at most), and the larger cells moved 10 by 0.04 eV (10%, and 0.14 eV at most).", "host": {"name": "TaSi₂", "structure": "CrSi₂ type", "space_group": "P6_222 (180)", "r²SCAN lattice constants, Å": [4.777, 4.777, 6.556], "r²SCAN bulk modulus, GPa": 196, "supercell": "162 sites, at least 13.11 Å from their images", "formation energy, eV per atom": {"r²SCAN": -0.46, "PBEsol": -0.58, "RPBE": -0.44, "optB86b-vdW": -0.45}, "r²SCAN mean Bader charges, e": {"Ta": 0.94, "Si": -0.47}, "r²SCAN chemical potentials, in eV from the pure elements'": {"Ta-rich": {"Ta": 0.0, "Si": -0.69}, "Si-rich": {"Ta": -1.38, "Si": 0.0}}}, "values": {"migration barrier, eV": {"r²SCAN": 1.54, "PBEsol": 1.42, "RPBE": 1.36, "optB86b-vdW": 1.29}, "vacancy's formation energy, eV": {"against pure Si": {"r²SCAN": 1.99, "PBEsol": 2.31, "RPBE": 1.81, "optB86b-vdW": 1.97}, "Ta-rich": {"r²SCAN": 1.3, "PBEsol": 1.44, "RPBE": 1.15, "optB86b-vdW": 1.29}, "Si-rich": {"r²SCAN": 1.99, "PBEsol": 2.31, "RPBE": 1.81, "optB86b-vdW": 1.97}}, "activation energy with equilibrium vacancies, eV": {"Ta-rich": {"r²SCAN": 2.26, "PBEsol": 2.35, "RPBE": 2.01, "optB86b-vdW": 2.12}, "Si-rich": {"r²SCAN": 2.95, "PBEsol": 3.22, "RPBE": 2.67, "optB86b-vdW": 2.8}}, "binding energy of the lowest pair, eV": {"r²SCAN": 0.58, "PBEsol": 0.52, "RPBE": 0.5, "optB86b-vdW": 0.46}, "activation energy at a fixed concentration of vacancies, eV": {"r²SCAN": 0.97, "PBEsol": 0.9, "RPBE": 0.86, "optB86b-vdW": 0.83}, "r²SCAN binding energy of a pair 5.41 Å apart, partly with the quicker settings, eV": 0.0, "the path's highest hop that moves the guest": {"in which": "the guest moves 1.5 Å", "its top over the lowest pair, eV": {"r²SCAN": 0.09, "PBEsol": 0.09, "RPBE": 0.09, "optB86b-vdW": 0.09}}, "directions": "That barrier is for travel along [0 0 1] or any equivalent. A vacancy that goes further than 5.5 Å from the guest wasn't tried, and might open more directions at that barrier.", "migration barrier in all three dimensions (an upper bound), eV": {"r²SCAN": 1.7, "PBEsol": 1.57, "RPBE": 1.53, "optB86b-vdW": 1.54}, "agreement": "r²SCAN, PBEsol, RPBE and optB86b-vdW put the migration barrier from 1.29 to 1.54 eV, a spread of 16% of r²SCAN's value."}, "rates": {"about": "Each is log₁₀ of a rate in s⁻¹, as ν exp(−E/kT) with that functional's energy. ν is 5.9 THz, the frequency in a sine-shaped well of the limiting hop's r²SCAN height, length and mass. That leaves out the entropy and the number of equivalent hops, which can add two or more decades, and an error of 0.1 eV is 0.75 decades at 400 °C.", "one pair's passages over the highest saddle": {"100 °C": {"r²SCAN": -8.1, "PBEsol": -6.4, "RPBE": -5.6, "optB86b-vdW": -4.7}, "400 °C": {"r²SCAN": 1.2, "PBEsol": 2.1, "RPBE": 2.6, "optB86b-vdW": 3.1}, "800 °C": {"r²SCAN": 5.5, "PBEsol": 6.1, "RPBE": 6.4, "optB86b-vdW": 6.7}}}, "the lowest form, in r²SCAN": {"form": "The guest is on a site of Si, 0.53 Å from its centre. Empty site: Si (2.0 Å from the guest).", "guest's nearest atoms' distances, Å": {"Ta": [2.64, 2.7, 3.0, 3.0, 3.06], "Si": [2.66, 2.67, 2.86, 2.89, 2.96, 3.02, 3.32]}, "guest's Bader charge, e": 0.74, "guest's Bader volume, Å³": 7.0, "guest's moment, μB": 0.0, "relaxation volume, Å³": 5.7, "atoms around the guest (x y z from it, Å)": "Ta 1.58 -0.95 1.88; Si 0.28 2.60 -0.47; Si -2.16 -1.50 -0.46; Ta -2.31 1.29 -0.54; Si -0.90 -2.10 1.73; Si 1.36 1.89 1.71; Si 0.20 -1.45 -2.58; Ta 0.23 1.27 -2.71; Ta 0.25 -2.96 -0.45; Si 2.62 -1.44 -0.44; Ta 2.74 1.29 -0.44; Si -2.03 -0.19 -2.62"}, "the highest saddle, in r²SCAN": {"on a hop in which": "an atom of Si moves 2.4 Å", "that atom's nearest atoms' distances, Å": {"Ta": [2.46, 2.49, 3.19], "Si": [2.57, 2.76, 2.83], "Na": [2.61]}, "guest's nearest atoms' distances, Å": {"Si": [2.6, 2.61, 2.67, 2.72, 2.75, 3.07, 3.16, 3.19], "Ta": [2.68, 2.74, 2.86, 2.86, 2.89]}, "guest's Bader charge, e": 0.71, "guest's Bader volume, Å³": 6.3, "guest's moment, μB": 0.0, "relaxation volume, Å³": 8.7, "atoms around the guest (x y z from it, Å)": "Si -1.27 0.63 2.18; Si -2.28 -0.79 -0.99; Si -0.15 -1.38 -2.29; Ta 1.22 -0.74 2.27; Si 2.38 -1.33 -0.02; Ta -0.07 1.43 -2.33; Si 0.02 2.75 -0.07; Ta -0.03 -2.86 -0.07; Ta 2.47 1.44 -0.04; Ta -2.48 1.48 0.02; Si -1.23 -1.95 2.03; Si 1.13 2.06 2.11; Si 2.32 -0.02 -2.19"}, "path": {"about": "Energies here are r²SCAN's with the quicker settings, over form A, which is the lowest with the final ones. These hops can be repeated without end, and each round advances the guest by 2.19 Å along [0 0 1] on average.", "forms": {"A": {"energy, eV": 0.0, "form": "The guest is on a site of Si, 0.53 Å from its centre. Empty site: Si (2.0 Å from the guest)."}, "B": {"energy, eV": 0.85, "form": "The guest is on a site of Si, 0.03 Å from its centre. Empty site: Si (3.2 Å from the guest)."}, "C": {"energy, eV": 0.31, "form": "The guest is on a site of Si, 0.31 Å from its centre. Empty site: Si (2.3 Å from the guest)."}}, "hops": [{"from": "A", "to": "B", "in which": "an atom of Si moves 2.55 Å", "top, eV": 1.23}, {"from": "B", "to": "C", "in which": "an atom of Si moves 2.4 Å", "top, eV": 1.49}, {"from": "C", "to": "B", "in which": "an atom of Si moves 2.4 Å", "top, eV": 1.49}, {"from": "B", "to": "A", "in which": "an atom of Si moves 2.55 Å", "top, eV": 1.23}, {"from": "A", "to": "A", "in which": "the guest moves 1.5 Å", "top, eV": 0.09}]}, "run_times": ["r²SCAN relaxation of the perfect supercell, in our DFT code (162 atoms): 145 s on 16 vCPUs (AMD EPYC).", "r²SCAN single points at the full cutoff, on the fine mesh with a search for lower electronic states, and on the coarse mesh, in our DFT code, 12 runs (161 to 162 atoms): 285 to 2,553 s each on 32 vCPUs (AMD EPYC, Intel Xeon).", "single points in PBEsol, RPBE, optB86b-vdW, in our DFT code, 4 runs (161 to 162 atoms): 171 to 2,477 s each on 8 vCPUs (AMD EPYC).", "relaxations of a reference crystal or molecule in each functional, in our DFT code, 8 runs (1 to 9 atoms): 5 to 43 s each on 8 vCPUs (AMD EPYC).", "a search for forms and paths with the learned potential PET-OMat-S 1.0, which only proposes structures (161 atoms): 282 s on 8 vCPUs (Intel Xeon).", "a stretch of the search for the lowest path, which is many r²SCAN relaxations and elastic bands, in our DFT code, 3 runs (161 atoms): 388 to 2,875 s each on 16 vCPUs (AMD EPYC, Intel Xeon).", "a search for single sites' forms with the learned potential PET-OMat-S 1.0, which only proposes structures, 2 runs (161 to 162 atoms): 105 to 224 s each on 4 vCPUs (AMD EPYC, Intel Xeon).", "r²SCAN relaxations of one site, in our DFT code, 2 runs (161 to 162 atoms): 111 to 358 s each on 8 vCPUs (AMD EPYC)."]}